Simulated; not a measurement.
{"formula": "Zr4CrZn3", "space_group": "P4/mmm", "property": "magnetic ordering temperature, exchange couplings and magnons", "method": {"name": "r²SCAN linear response, with a classical Monte Carlo", "program": "The DFT code and UppASD 6.0.2"}, "notes": ["The spins are turned slightly, with all the electrons free to relax, and the energy is mapped on E = −Σ J e·e over pairs of unit vectors, so a positive J favours parallel spins.", "The Curie–Weiss temperature is much rougher than an ordering temperature, and can have the wrong sign where couplings compete.", "A coupling's neighbours are the number of such pairs that an atom of its first site has, on average.", "An element's sites are numbered as they come in the structure.", "The remaining notes are on the crystal's structure and ground state.", "r²SCAN puts the magnetic metals Cr, Fe and Co too low in energy beside many of their compounds, so one that has been made can seem unstable, most of all where that element is among its competing phases.", "r²SCAN can give a metal moments that are too large, or that the real one lacks, and can choose the wrong order."], "caution": "The crystal's structure or ground state is in some doubt; see the notes after the results.", "structure": {"cell": {"a": 3.297, "c": 13.49}, "sites": [["Zr", "2g", 0, 0, 0.1236], ["Zr", "2g", 0, 0, 0.3748], ["Cr", "1c", 0.5, 0.5, 0], ["Zn", "1d", 0.5, 0.5, 0.5], ["Zn", "2h", 0.5, 0.5, 0.2506]], "relaxed_in": "r²SCAN", "starting_structure": "a calculated one from the Alexandria database"}, "values": {"curie_temperature_K": null, "mean_field_temperature_K": 470, "curie_weiss_temperature_K": 468, "model_keeps_the_order": true, "magnon_bandwidth_meV": null, "mean_spins_with_what_they_induce_μB": {"Cr": 1.58}, "chief_couplings": [{"pair": "Cr–Cr", "distance_Å": 3.3, "neighbours": 4, "J_meV": 33.4}, {"pair": "Cr–Cr", "distance_Å": 4.66, "neighbours": 4, "J_meV": 2.4}, {"pair": "Cr–Cr", "distance_Å": 6.59, "neighbours": 4, "J_meV": -4.1}, {"pair": "Cr–Cr", "distance_Å": 13.49, "neighbours": 2, "J_meV": 0.7}]}, "ground_state": {"method": "r²SCAN", "program": "dft", "energy_above_hull_meV_per_atom": 55, "magnetic_order": "ferromagnetic", "kind_of_order_is_decided_in_this_method": false}, "notes_on_the_results": {"notes": ["In this calculation it is a metal. The moment on Zr1 (0.36 μB) counts as induced, and not as a spin. Induced moments are by Hirshfeld's partitioning.", "All of one atom's couplings add up to: Cr +121 meV. The model fades them out between 12 and 24 Å, and each sum is of the faded ones, though the chief couplings are given whole.", "Cooled in UppASD, the model ends in a spiral with a period of about 53 Å, 0.26 meV per spin below this order. That gain is only 0.4% of the cooled state's energy. In that state the Cr–Cr pairs at 3.30 Å that are parallel in this order have a mean cosine of +0.96, and the Cr–Cr pairs at 6.59 Å that are parallel in this order have a mean cosine of +0.85. That is so near to this order that it counts as the same.", "In a classical Monte Carlo (UppASD) it orders at 154 K, against 470 K in mean field. Even in long runs the order was lost and came back on heating, so the Monte Carlo's figure isn't settled, and isn't given as a value.", "Since this order isn't stable in the model, it has no magnons.", "The response is on a k-mesh of 648 points, with a smearing of 0.1 eV.", "A metal's distant couplings converge slowly. In our test on 142 metals of up to 16 atoms, by the force theorem, a k-mesh 1.5 times as fine, with the couplings faded out by 36 Å, changed the mean-field temperature by a median 1%. It changed those stiffnesses and magnon speeds that we would give as values by a median 3%, and one in ten by over 14%, and it reversed the order's stability against small turns in 9 of the metals.", "The remaining notes are on the crystal's structure and ground state.", "The magnetic order is undecided, since the lowest states are too close to rank with confidence."]}, "run_times": {"this_property": ["r²SCAN single point (8 atoms, 98 k-points, spin-polarised, light settings): 7 s on 4 vCPUs (AMD EPYC).", "r²SCAN single point with exchange couplings (8 atoms, 648 k-points, spin-polarised): 13 min on 4 vCPUs (Intel Xeon).", "UppASD, classical Heisenberg Monte Carlo temperature scan with the model's ground state (1 spin and 201 couplings per cell, supercells of some thousands of spins): 11 min on 2 vCPUs (AMD EPYC).", "UppASD, classical Heisenberg Monte Carlo temperature scan with the model's ground state, repeated with runs 16 times as long (1 spin and 201 couplings per cell, supercells of some thousands of spins): 17 min on 16 vCPUs (AMD EPYC).", "Together these used 5.7 vCPU-hours."]}}